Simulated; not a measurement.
{"material": "amorphous Si₀.₅Zr₀.₅O₁.₄₅N₀.₃₆ on InAs", "family": "amorphous insulators on silicon, germanium and other cubic channels", "design": {"channel": "InAs", "host": "Zr", "guest": "Si", "share": 0.5, "nitrogen": 0.2}, "what": "one cell of amorphous Si₀.₅Zr₀.₅O₁.₄₅N₀.₃₆", "formula": "Zr19N14O55Si19", "method": "Quenched from the melt with the learned potential PET-MAD, which also gave the vibrations, and relaxed with its cell in r²SCAN (our DFT code). The gap with vibrations is from one snapshot, so its difference from the gap at rest is noisy. A gap is at Γ. It passes over one filled level for every 20 anions, and up to as many empty ones that are spread over fewer than ten atoms. The optical permittivity is from r²SCAN in VASP.", "check_against_measurements": {"summary": "This method failed its check, against internal photoemission from one group on 12 channels and photoemission from seven groups on silicon. Between channels, a change in the insulator's conduction edge over the channel's valence edge was 0.68 eV off (root mean square), where 0.5 was allowed and predicting no change gives 0.70. A change of insulator was 0.69 eV off for electrons, against 0.64, and 0.87 for holes, against 0.92. Without silica, both were about twice as far off as predicting no change. Against internal photoemission, the conduction edges of insulators other than silica lay 0.5 eV too low on silicon, on average, and 0.5 eV too high on germanium. Barriers for holes were 0.7 eV too high on average, and Al₂O₃'s and HfO₂'s on silicon 0.9 to 2.3 eV too high. Nine of the alloy channels weren't compared, SiGe among them. The channel's gap, which the barrier for electrons subtracts, is unchecked, as are the density, the permittivity and the bonds.", "properties": {}}, "caveats": ["By our own rule, a cell is partly crystallised if its cations' strongest Bragg peak is over half a perfect crystal's. Glassy ones have 0.15 to 0.4 of it, and some lie between.", "The hybrid's gaps of these glasses can miss those of real films by about 2 eV either way. Silica's is 9.9 eV against a measured 8.9 (Afanas'ev and Stesmans, 2000)."], "quench_ps": 14.1, "partly_crystallised": false, "density_g_cm3": 3.791, "optical_permittivity_zz": 3.609, "gap_ev": {"r2scan": 3.723, "hse06": 4.669, "dielectric_dependent_pbe0": 5.669, "dielectric_dependent_pbe0_with_vibrations": 5.702}, "cations": {"Si": {"anions_around": 4.0, "median_bond_angstrom": 1.646}, "Zr": {"anions_around": 5.789, "median_bond_angstrom": 2.126}}, "largest_force_left_ev_angstrom": 0.034, "structure_from_learned_potential": {"lattice_angstrom": [[11.461, 0.0, 0.0], [0.0, 11.461, 0.0], [0.0, 0.0, 11.461]], "sites_fractional": [["Zr", 0.4146, 0.9254, 0.6577], ["Zr", 0.8996, 0.074, 0.0645], ["Si", 0.7468, 0.6349, 0.8639], ["O", 0.0182, 0.9427, 0.047], ["O", 0.1518, 0.3942, 0.9506], ["Zr", 0.4809, 0.5974, 0.8752], ["O", 0.4418, 0.6567, 0.0343], ["Si", 0.8713, 0.375, 0.1763], ["N", 0.4686, 0.2861, 0.4601], ["O", 0.7474, 0.1139, 0.656], ["O", 0.8619, 0.0547, 0.4541], ["Zr", 0.1557, 0.0154, 0.1716], ["O", 0.7997, 0.5981, 0.7356], ["Zr", 0.2542, 0.4887, 0.6898], ["N", 0.9567, 0.1829, 0.9133], ["O", 0.3493, 0.601, 0.77], ["O", 0.0018, 0.8661, 0.5593], ["O", 0.9483, 0.2697, 0.6849], ["O", 0.1936, 0.6385, 0.2031], ["Si", 0.8734, 0.3079, 0.9303], ["O", 0.9863, 0.5437, 0.5558], ["Si", 0.2607, 0.1876, 0.71], ["N", 0.7856, 0.3922, 0.5641], ["N", 0.7543, 0.9899, 0.0143], ["O", 0.8775, 0.8749, 0.3242], ["Zr", 0.3926, 0.0248, 0.9243], ["Zr", 0.0667, 0.3164, 0.283], ["Zr", 0.1397, 0.8727, 0.4641], ["O", 0.5689, 0.8442, 0.055], ["Si", 0.3684, 0.317, 0.3572], ["Si", 0.5279, 0.7268, 0.126], ["O", 0.6179, 0.3439, 0.0619], ["O", 0.0276, 0.2316, 0.4551], ["N", 0.5261, 0.0635, 0.5764], ["O", 0.6602, 0.8567, 0.2802], ["O", 0.1377, 0.8526, 0.2748], ["Si", 0.4427, 0.2944, 0.8104], ["O", 0.6749, 0.2172, 0.4552], ["O", 0.0051, 0.4096, 0.1502], ["Zr", 0.4482, 0.3128, 0.0714], ["Si", 0.1532, 0.1674, 0.4617], ["O", 0.6291, 0.4832, 0.3307], ["O", 0.5253, 0.0773, 0.3335], ["O", 0.0959, 0.4895, 0.7547], ["Si", 0.646, 0.3921, 0.9321], ["Si", 0.0931, 0.7175, 0.2585], ["O", 0.7735, 0.661, 0.3337], ["Si", 0.4253, 0.1012, 0.232], ["O", 0.7782, 0.0707, 0.2326], ["N", 0.137, 0.1961, 0.1464], ["Si", 0.0929, 0.5575, 0.4672], ["O", 0.2756, 0.8794, 0.5637], ["O", 0.3181, 0.014, 0.24], ["O", 0.2167, 0.552, 0.5363], ["O", 0.2409, 0.0341, 0.0047], ["Zr", 0.6213, 0.4104, 0.4866], ["Zr", 0.1764, 0.2274, 0.98], ["O", 0.3956, 0.8813, 0.8316], ["O", 0.9777, 0.7095, 0.1833], ["O", 0.3391, 0.0781, 0.7526], ["N", 0.4, 0.2449, 0.2303], ["O", 0.9857, 0.0601, 0.2403], ["O", 0.3565, 0.4518, 0.0852], ["Zr", 0.858, 0.9477, 0.6101], ["O", 0.7411, 0.306, 0.8717], ["Zr", 0.9055, 0.4596, 0.6854], ["Si", 0.9968, 0.165, 0.7705], ["N", 0.3773, 0.22, 0.9296], ["O", 0.2123, 0.1527, 0.585], ["O", 0.5511, 0.2273, 0.7451], ["O", 0.842, 0.2791, 0.072], ["O", 0.6938, 0.5256, 0.9393], ["Zr", 0.8411, 0.2316, 0.5291], ["O", 0.7602, 0.8626, 0.7244], ["Si", 0.8779, 0.0168, 0.3196], ["Si", 0.7617, 0.7988, 0.3602], ["O", 0.5837, 0.0118, 0.8036], ["Si", 0.5442, 0.1548, 0.4593], ["N", 0.9263, 0.434, 0.8822], ["Si", 0.0612, 0.4955, 0.9015], ["O", 0.4439, 0.7213, 0.2385], ["N", 0.8112, 0.7413, 0.9405], ["N", 0.0674, 0.6335, 0.945], ["O", 0.1412, 0.1835, 0.7914], ["Zr", 0.9744, 0.7538, 0.0138], ["O", 0.146, 0.0402, 0.4043], ["O", 0.4935, 0.0713, 0.105], ["Zr", 0.6881, 0.8715, 0.8881], ["O", 0.0883, 0.6895, 0.4027], ["O", 0.3557, 0.4555, 0.3322], ["O", 0.2324, 0.2617, 0.3858], ["N", 0.615, 0.7015, 0.8182], ["Zr", 0.6558, 0.7085, 0.6305], ["O", 0.9693, 0.0435, 0.7089], ["N", 0.5116, 0.4135, 0.8686], ["Si", 0.608, 0.1052, 0.6953], ["O", 0.5169, 0.7982, 0.61], ["O", 0.0942, 0.4659, 0.3634], ["Si", 0.7063, 0.5686, 0.2496], ["O", 0.8837, 0.3045, 0.2991], ["O", 0.5922, 0.5559, 0.5777], ["N", 0.3272, 0.3198, 0.7171], ["Zr", 0.3476, 0.5749, 0.2045], ["O", 0.7501, 0.8121, 0.502], ["O", 0.6364, 0.6409, 0.1514], ["Zr", 0.6455, 0.9808, 0.157], ["O", 0.7933, 0.4891, 0.1745]]}, "structure_after_r2scan": {"lattice_angstrom": [[11.654, -0.387, 0.29], [-0.387, 11.284, 0.227], [0.29, 0.227, 11.16]], "sites_fractional": [["Zr", 0.4112, 0.9163, 0.6615], ["Zr", 0.8927, 0.0797, 0.0609], ["Si", 0.7527, 0.6457, 0.8571], ["O", 0.0102, 0.9552, 0.0501], ["O", 0.1577, 0.4422, 0.8828], ["Zr", 0.4675, 0.6023, 0.8686], ["O", 0.4499, 0.6061, 0.0514], ["Si", 0.8786, 0.3767, 0.1817], ["N", 0.4643, 0.2649, 0.4608], ["O", 0.7499, 0.1285, 0.6572], ["O", 0.863, 0.0589, 0.4573], ["Zr", 0.1562, 0.0199, 0.1627], ["O", 0.8032, 0.6135, 0.7225], ["Zr", 0.2367, 0.4871, 0.7023], ["N", 0.9254, 0.1853, 0.9023], ["O", 0.3438, 0.6048, 0.758], ["O", 0.9933, 0.851, 0.5684], ["O", 0.9595, 0.2828, 0.6723], ["O", 0.195, 0.6802, 0.1709], ["Si", 0.8607, 0.3129, 0.9262], ["O", 0.9962, 0.4892, 0.5052], ["Si", 0.2585, 0.1887, 0.7238], ["N", 0.7748, 0.3896, 0.5761], ["N", 0.7486, 0.9846, 0.0225], ["O", 0.8786, 0.8832, 0.3155], ["Zr", 0.3996, 0.0234, 0.9327], ["Zr", 0.0791, 0.3006, 0.2642], ["Zr", 0.1368, 0.8663, 0.4736], ["O", 0.5683, 0.8164, 0.0689], ["Si", 0.3816, 0.2947, 0.347], ["Si", 0.5256, 0.6926, 0.1432], ["O", 0.614, 0.3623, 0.0767], ["O", 0.038, 0.2401, 0.4487], ["N", 0.5323, 0.0558, 0.5888], ["O", 0.6586, 0.8382, 0.2952], ["O", 0.1142, 0.8654, 0.2807], ["Si", 0.4522, 0.3028, 0.8168], ["O", 0.6746, 0.2139, 0.4498], ["O", 0.0136, 0.406, 0.1409], ["Zr", 0.4463, 0.3431, 0.0935], ["Si", 0.1531, 0.1722, 0.4695], ["O", 0.6389, 0.4638, 0.355], ["O", 0.5226, 0.0553, 0.3379], ["O", 0.0741, 0.5511, 0.7202], ["Si", 0.6495, 0.4071, 0.9399], ["Si", 0.0903, 0.7261, 0.2512], ["O", 0.7788, 0.6557, 0.3468], ["Si", 0.4234, 0.0731, 0.2355], ["O", 0.7775, 0.0687, 0.2348], ["N", 0.1557, 0.207, 0.1239], ["Si", 0.1175, 0.5332, 0.4413], ["O", 0.2712, 0.876, 0.5716], ["O", 0.3013, 0.0046, 0.2611], ["O", 0.2242, 0.5211, 0.527], ["O", 0.2529, 0.992, 0.0181], ["Zr", 0.6101, 0.3949, 0.5173], ["Zr", 0.2133, 0.2936, 0.9713], ["O", 0.4118, 0.8745, 0.8419], ["O", 0.9722, 0.7048, 0.1883], ["O", 0.3302, 0.0767, 0.7626], ["N", 0.4159, 0.2186, 0.2235], ["O", 0.9896, 0.0914, 0.2406], ["O", 0.2948, 0.4283, 0.0656], ["Zr", 0.8642, 0.9506, 0.6143], ["O", 0.7287, 0.3111, 0.8789], ["Zr", 0.905, 0.4696, 0.6702], ["Si", 0.9945, 0.1775, 0.7672], ["N", 0.3925, 0.2276, 0.9494], ["O", 0.2118, 0.1776, 0.5936], ["O", 0.5518, 0.2462, 0.7281], ["O", 0.8374, 0.286, 0.0767], ["O", 0.7225, 0.5313, 0.9467], ["Zr", 0.8418, 0.245, 0.5134], ["O", 0.7393, 0.8791, 0.7232], ["Si", 0.8796, 0.0273, 0.3188], ["Si", 0.7678, 0.7951, 0.3642], ["O", 0.5854, 0.0372, 0.8284], ["Si", 0.546, 0.1423, 0.4588], ["N", 0.9264, 0.4383, 0.8661], ["Si", 0.0468, 0.5304, 0.8713], ["O", 0.4246, 0.687, 0.2475], ["N", 0.8091, 0.7603, 0.9309], ["N", 0.0518, 0.6585, 0.9362], ["O", 0.1358, 0.194, 0.8083], ["Zr", 0.962, 0.769, 0.0156], ["O", 0.1323, 0.0386, 0.4318], ["O", 0.4872, 0.029, 0.1105], ["Zr", 0.6764, 0.8748, 0.8965], ["O", 0.1076, 0.6763, 0.3946], ["O", 0.392, 0.4275, 0.2799], ["O", 0.2402, 0.2544, 0.3726], ["N", 0.6162, 0.6944, 0.8241], ["Zr", 0.6469, 0.7088, 0.6305], ["O", 0.9761, 0.0529, 0.7038], ["N", 0.5205, 0.428, 0.8731], ["Si", 0.6128, 0.1154, 0.7017], ["O", 0.5074, 0.7885, 0.6147], ["O", 0.1559, 0.4712, 0.3153], ["Si", 0.7139, 0.5567, 0.267], ["O", 0.8904, 0.3045, 0.3093], ["O", 0.5814, 0.5471, 0.5961], ["N", 0.3276, 0.3252, 0.7431], ["Zr", 0.3054, 0.5606, 0.1961], ["O", 0.7563, 0.8135, 0.5074], ["O", 0.6357, 0.6222, 0.1739], ["Zr", 0.6405, 0.965, 0.1712], ["O", 0.8076, 0.4915, 0.1876]]}, "run_times": ["r²SCAN and HSE06 on the channel's crystal in our DFT code (8 atoms): 52 s on 16 vCPUs (AMD EPYC).", "melt, quench and vibrations of the glass with PET-MAD, 6 runs (107 atoms): 1,983 to 2,077 s each on 4 vCPUs (AMD EPYC).", "r²SCAN relaxation of the glass in our DFT code, 6 runs (107 atoms): 164 to 730 s each on 16 vCPUs (AMD EPYC, Intel Xeon).", "levels of the glass in our DFT code, once with HSE06 and twice with dielectric-dependent PBE0, 6 runs (107 atoms): 337 to 569 s each on 16 vCPUs (Intel Xeon).", "melt and quench of the insulator on the channel with PET-MAD, 10 runs (268 atoms): 1,039 to 1,784 s each on 16 vCPUs (AMD EPYC).", "r²SCAN relaxation of the stack in our DFT code, 10 runs (268 atoms): 367 to 1,084 s each on 16 vCPUs (AMD EPYC, Intel Xeon)."]}